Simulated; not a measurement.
{"material": "CuSe₂ on ZnO(0001)", "family": "contacts to zinc oxide and gallium oxide", "design": {"semiconductor": "ZnO", "face": "(0001)", "contact": "CuSe2"}, "name": "CuSe₂ on ZnO(0001)", "semiconductor": "ZnO", "semiconductor_face": "(0001)", "contact": "CuSe2", "contact_structure": "relaxed from COD 4105298", "contact_space_group": "Pnnm", "spin": "none, so any magnetic order is left out", "terminating_element": null, "segregated_element": null, "method": "Periodic cells of alternating semiconductor and contact, each with two interfaces and its own orientation of the contact, which takes the strain. The learned potential PET-MAD chose each cell's endings and arrangement. Our DFT code then relaxed all but the semiconductor's middle in r²SCAN (PAW, 480 eV). A barrier joins r²SCAN's Fermi level to the bulk's HSE06 band edges through the electrostatic potential in that middle, with spin–orbit coupling in the valence edge. It is the named face's, and the interface energy is the mean of that face's and the opposite one's. The interface energy is against the bulk semiconductor and the strained contact, whose strain energy is the learned potential's, at the chemical potentials given, which are in the middle of any range that is left free, and against the pure element for any added atoms. That with no reservoir has each cell at the potentials that favour it least, of those that the two crystals allow. A relaxation has settled once its forces are under 0.12 eV/Å and the next step promises under 0.03 eV, or once they are under 0.35 eV/Å and two steps have gained under 0.03 eV.", "check_against_measurements": {"summary": "This method failed its comparison with measurements on such contacts. Against published electron barriers of 28 contacts on ZnO and β-Ga₂O₃, it was 0.57 eV off (root mean square), and 0.28 eV too low on average. The difference between two contacts was 0.75 eV off, which is worse than the 0.25 eV of predicting none, as it makes barriers vary with the metal far more than measured ones do. Compounds and interface energies are unchecked. That comparison came before the search was made to favour stoichiometric faces, and a rerun of most of its cases was still worse than predicting none. The calculated gaps of ZnO and β-Ga₂O₃ are only 2.50 and 4.19 eV, against a measured 3.35 (as quoted in Allen's thesis, University of Canterbury, 2008) and 4.88 (as quoted by Mock et al., Physical Review B 96, 245205, 2017), so hole barriers are probably too low. So these values are this method's, and aren't known to be a real contact's.", "properties": {}}, "notes": ["with one cell, the barrier is that of the arrangement found, and another search could give a different one", "on this polar face the barrier is rough, as the potential's slope in the semiconductor's middle is followed in a straight line to the face", "every interface is clean and at 0 K; the search lets the outer 3 to 4 Å of each crystal mix, which for a reactive metal can take up most or all of the contact, as that may be only 11 Å thick", "the search is short and can miss the lowest arrangement, and the barriers have no image lowering or band bending", "the k-mesh is shifted to leave out the zone's centre, so states at a band's very edge aren't sampled; a negative barrier means that the Fermi level lies in the band, and its size is rough", "VASP supplied the band edges' small steps from the k-mesh to the true extrema, and the spin–orbit shift", "in choosing the cells, any more or less O than a stoichiometric face has was priced at whichever end of the semiconductor's range of chemical potentials favours it least", "the search could add or remove outer atoms, so the element that meets the contact needn't be the one that usually ends this face"], "caution": "Some of these results are doubtful; see the notes after them.", "electron_barrier_eV": 0.1, "hole_barrier_eV": 2.4, "hse06_band_gap_eV": 2.5, "interface_energy_J_per_m2": 1.1, "interface_energy_with_no_reservoir_J_per_m2": 1.15, "values_are": "means over the cells", "cells_without_a_result": 0, "barrier_standard_error_eV": 0.27, "barrier_standard_error_is": "from the 0.27 eV by which such a contact's cells usually scatter", "chemical_potentials_against_the_elements_eV": {"Zn": -1.64, "O": -1.64, "Cu": -0.2, "Se": -0.1}, "cells": [{"contact_face": "(100)", "contact_strains_percent": [4.6, -0.8], "area_angstrom2": 72.7, "formula": "Cu20O72Se36Zn72", "electron_barrier_eV": 0.1, "hole_barrier_eV": 2.4, "interface_energy_J_per_m2": 1.1, "rough_electron_barrier_at_the_opposite_face_eV": 1.11, "k_mesh": [4, 2, 1], "largest_force_eV_per_angstrom": 0.086, "relaxation_settled": true, "thickest_mixed_layer_angstrom": 0.0, "contact_atoms": 56, "contact_atoms_over_3.6_angstrom_from_the_semiconductors": 37, "structure_from_the_learned_potential": {"lattice_angstrom": [[6.478, 0.0, 0.0], [0.0, 11.219, 0.0], [0.149, -2.55, 39.426]], "species": ["Cu", "Cu", "Cu", "Se", "Se", "Se", "Se", "Se", "Se", "Cu", "Cu", "Cu", "Cu", "Cu", "O", "O", "O", "O", "O", "O", "Zn", "Zn", "O", "Zn", "Zn", "O", "Zn", "Zn", "Zn", "Zn", "O", "O", "O", "O", "O", "O", "O", "O", "Zn", "Zn", "Zn", "Zn", "Zn", "Zn", "Zn", "Zn", "O", "O", "O", "O", "O", "O", "O", "O", "Zn", "Zn", "Zn", "Zn", "Zn", "Zn", "Zn", "Zn", "O", "O", "O", "O", "O", "O", "O", "O", "Zn", "Zn", "Zn", "Zn", "Zn", "Zn", "Zn", "Zn", "O", "O", "O", "O", "O", "O", "O", "O", "Zn", "Zn", "Zn", "Zn", "Zn", "Zn", "Zn", "Zn", "O", "O", "O", "O", "O", "O", "O", "O", "Zn", "Zn", "Zn", "Zn", "Zn", "Zn", "Zn", "Zn", "O", "O", "O", "O", "O", "O", "O", "O", "Zn", "Zn", "Zn", "Zn", "Zn", "Zn", "Zn", "Zn", "O", "O", "O", "O", "O", "O", "O", "O", "Zn", "Zn", "Zn", "Zn", "Zn", "Zn", "Zn", "Zn", "O", "O", "O", "O", "O", "O", "O", "O", "Zn", "Zn", "Zn", "Zn", "Zn", "Zn", "Zn", "Zn", "Se", "Se", "Se", "Se", "Cu", "Se", "Se", "Cu", "Se", "Se", "Se", "Cu", "Se", "Se", "Cu", "Cu", "Cu", "Se", "Se", "Se", "Se", "Se", "Se", "Se", "Cu", "Cu", "Cu", "Se", "Se", "Se", "Se", "Se", "Se", "Cu", "Cu", "Cu", "Se", "Se", "Se", "Se", "Se", "Se"], "cartesian_positions_angstrom": [[1.758, 9.004, -15.289], [1.743, 5.401, -15.13], [1.89, 1.47, -15.001], [4.428, 1.542, -13.965], [4.81, 5.147, -13.714], [4.95, 8.879, -13.558], [1.601, 10.717, -13.65], [1.75, 7.231, -13.514], [1.479, 3.068, -12.654], [3.73, 10.762, -12.668], [5.567, 3.17, -12.661], [2.573, 5.168, -12.727], [0.05, 6.121, -12.469], [6.175, 10.379, -12.338], [4.922, 2.853, -10.788], [3.306, 0.009, -10.79], [3.167, 5.55, -10.832], [6.492, 11.194, -10.656], [4.84, 8.421, -10.645], [6.424, 5.646, -10.614], [3.348, 1.853, -10.199], [3.225, 7.471, -10.238], [1.612, 8.422, -10.607], [6.435, 1.82, -10.107], [1.699, 10.258, -10.138], [1.629, 2.804, -10.737], [4.782, 4.71, -10.115], [6.465, 7.584, -10.077], [1.576, 4.76, -10.036], [4.835, 10.224, -10.007], [3.25, 1.885, -8.213], [4.833, 4.669, -8.136], [6.487, 1.872, -8.146], [1.648, 10.315, -8.128], [3.239, 7.45, -8.161], [4.86, 10.302, -8.054], [1.604, 4.66, -8.098], [6.47, 7.482, -8.068], [1.637, 2.785, -7.513], [1.64, 8.417, -7.562], [4.828, 8.393, -7.514], [6.446, 5.618, -7.507], [0.028, 11.212, -7.503], [4.861, 2.807, -7.522], [3.239, 0.033, -7.495], [3.228, 5.623, -7.495], [0.007, 0.006, -5.521], [3.241, 11.234, -5.519], [1.624, 2.8, -5.539], [6.472, 5.605, -5.521], [4.86, 2.803, -5.543], [3.233, 5.606, -5.517], [1.624, 8.42, -5.548], [4.851, 8.414, -5.519], [4.861, 10.282, -4.916], [1.624, 10.277, -4.914], [6.479, 1.87, -4.909], [4.854, 4.673, -4.908], [3.243, 1.876, -4.901], [1.611, 4.672, -4.911], [6.482, 7.487, -4.924], [3.23, 7.483, -4.911], [4.858, 10.284, -2.929], [1.619, 10.284, -2.929], [6.478, 1.87, -2.929], [4.858, 4.675, -2.929], [3.239, 1.87, -2.929], [1.619, 4.675, -2.929], [6.478, 7.48, -2.929], [3.239, 7.48, -2.929], [0.0, 0.0, -2.296], [3.239, 11.219, -2.296], [1.619, 2.805, -2.296], [6.478, 5.61, -2.296], [4.858, 2.805, -2.296], [3.239, 5.61, -2.296], [1.619, 8.415, -2.296], [4.858, 8.415, -2.296], [0.0, 0.0, -0.316], [3.239, 11.219, -0.316], [1.619, 2.805, -0.316], [6.478, 5.61, -0.316], [4.858, 2.805, -0.316], [3.239, 5.61, -0.316], [1.619, 8.415, -0.316], [4.858, 8.415, -0.316], [4.858, 10.284, 0.316], [1.619, 10.284, 0.316], [6.478, 1.87, 0.316], [4.858, 4.675, 0.316], [3.239, 1.87, 0.316], [1.619, 4.675, 0.316], [6.478, 7.48, 0.316], [3.239, 7.48, 0.316], [4.858, 10.284, 2.296], [1.619, 10.284, 2.296], [6.478, 1.87, 2.296], [4.858, 4.675, 2.296], [3.239, 1.87, 2.296], [1.619, 4.675, 2.296], [6.478, 7.48, 2.296], [3.239, 7.48, 2.296], [0.0, 0.0, 2.929], [3.239, 11.219, 2.929], [1.619, 2.805, 2.929], [6.478, 5.61, 2.929], [4.858, 2.805, 2.929], [3.239, 5.61, 2.929], [1.619, 8.415, 2.929], [4.858, 8.415, 2.929], [0.008, 0.001, 4.911], [3.238, 11.23, 4.912], [1.622, 2.811, 4.92], [6.481, 5.597, 4.913], [4.857, 2.817, 4.915], [3.24, 5.596, 4.914], [1.614, 8.419, 4.911], [4.848, 8.406, 4.914], [4.858, 10.285, 5.498], [1.627, 10.285, 5.527], [6.473, 1.875, 5.512], [4.861, 4.681, 5.554], [3.244, 1.878, 5.532], [1.621, 4.678, 5.555], [6.476, 7.465, 5.508], [3.222, 7.462, 5.518], [1.645, 10.289, 7.522], [4.872, 4.7, 7.551], [6.462, 1.868, 7.499], [3.192, 7.444, 7.502], [3.253, 1.885, 7.527], [1.627, 4.68, 7.554], [4.864, 10.283, 7.482], [6.468, 7.456, 7.49], [4.829, 8.393, 8.019], [6.492, 5.619, 8.192], [1.588, 8.406, 8.101], [0.003, -0.005, 8.085], [3.27, 0.01, 8.118], [1.605, 2.793, 8.096], [3.248, 5.601, 8.193], [4.871, 2.83, 8.143], [4.759, 8.362, 9.967], [1.529, 8.418, 10.092], [0.073, 5.644, 10.199], [0.012, -0.015, 10.075], [1.563, 2.747, 10.077], [3.324, 0.033, 10.128], [4.895, 2.858, 10.136], [3.254, 5.595, 10.221], [6.368, 7.562, 10.78], [4.902, 10.215, 10.714], [1.656, 4.586, 10.778], [3.155, 7.495, 10.693], [1.655, 10.307, 10.676], [3.249, 1.892, 10.729], [6.434, 1.825, 10.728], [4.888, 4.69, 10.921], [6.033, 5.597, 13.034], [5.52, 9.129, 12.858], [3.119, 3.231, 12.797], [3.283, 8.188, 13.088], [0.93, 3.777, 13.372], [1.863, 10.131, 13.073], [0.054, 1.558, 13.309], [2.431, 1.11, 14.046], [4.694, 1.086, 14.987], [4.661, 5.624, 15.013], [6.695, 8.691, 15.833], [4.059, 3.349, 15.243], [1.245, 4.016, 15.992], [1.35, 0.809, 16.268], [5.252, 7.167, 16.81], [5.522, 12.025, 17.243], [5.687, 4.558, 17.078], [2.19, 9.063, 17.101], [2.968, 6.929, 17.534], [2.817, 12.127, 18.038], [3.023, 3.836, 17.482], [-0.205, 6.304, 18.755], [-0.61, 10.129, 18.666], [-0.441, 2.696, 18.665], [2.313, 6.464, 19.778], [1.807, 10.277, 19.498], [2.08, 2.651, 19.642], [4.715, 6.397, 20.539], [4.507, 10.27, 20.547], [4.602, 2.69, 20.537], [1.384, 8.358, 20.965], [1.321, 12.06, 21.208], [1.45, 4.58, 20.989], [5.302, 8.353, 22.038], [5.353, 12.034, 22.078], [5.292, 4.573, 22.117], [2.831, 8.328, 22.818], [2.688, 12.09, 23.174], [2.827, 4.602, 22.901], [-0.532, 6.474, 23.613], [-0.442, 10.157, 23.608], [-0.475, 2.668, 23.552]]}, "structure_relaxed_in_r2scan": {"lattice_angstrom": [[6.478, 0.0, 0.0], [0.0, 11.219, 0.0], [0.217, -2.559, 39.419]], "species": ["Cu", "Cu", "Cu", "Se", "Se", "Se", "Se", "Se", "Se", "Cu", "Cu", "Cu", "Cu", "Cu", "O", "O", "O", "O", "O", "O", "Zn", "Zn", "O", "Zn", "Zn", "O", "Zn", "Zn", "Zn", "Zn", "O", "O", "O", "O", "O", "O", "O", "O", "Zn", "Zn", "Zn", "Zn", "Zn", "Zn", "Zn", "Zn", "O", "O", "O", "O", "O", "O", "O", "O", "Zn", "Zn", "Zn", "Zn", "Zn", "Zn", "Zn", "Zn", "O", "O", "O", "O", "O", "O", "O", "O", "Zn", "Zn", "Zn", "Zn", "Zn", "Zn", "Zn", "Zn", "O", "O", "O", "O", "O", "O", "O", "O", "Zn", "Zn", "Zn", "Zn", "Zn", "Zn", "Zn", "Zn", "O", "O", "O", "O", "O", "O", "O", "O", "Zn", "Zn", "Zn", "Zn", "Zn", "Zn", "Zn", "Zn", "O", "O", "O", "O", "O", "O", "O", "O", "Zn", "Zn", "Zn", "Zn", "Zn", "Zn", "Zn", "Zn", "O", "O", "O", "O", "O", "O", "O", "O", "Zn", "Zn", "Zn", "Zn", "Zn", "Zn", "Zn", "Zn", "O", "O", "O", "O", "O", "O", "O", "O", "Zn", "Zn", "Zn", "Zn", "Zn", "Zn", "Zn", "Zn", "Se", "Se", "Se", "Se", "Cu", "Se", "Se", "Cu", "Se", "Se", "Se", "Cu", "Se", "Se", "Cu", "Cu", "Cu", "Se", "Se", "Se", "Se", "Se", "Se", "Se", "Cu", "Cu", "Cu", "Se", "Se", "Se", "Se", "Se", "Se", "Cu", "Cu", "Cu", "Se", "Se", "Se", "Se", "Se", "Se"], "cartesian_positions_angstrom": [[1.704, 8.98, -15.254], [1.719, 5.4, -15.083], [1.883, 1.468, -15.04], [4.395, 1.534, -13.979], [4.804, 5.108, -13.718], [4.954, 8.858, -13.49], [1.556, 10.762, -13.669], [1.79, 7.234, -13.499], [1.483, 3.074, -12.669], [3.693, 10.726, -12.663], [5.556, 3.136, -12.652], [2.596, 5.16, -12.684], [0.044, 6.12, -12.525], [6.168, 10.414, -12.332], [4.928, 2.851, -10.778], [3.31, 0.001, -10.784], [3.176, 5.551, -10.818], [6.49, 11.2, -10.639], [4.852, 8.421, -10.663], [6.442, 5.654, -10.644], [3.348, 1.853, -10.209], [3.234, 7.478, -10.237], [1.625, 8.427, -10.621], [6.444, 1.83, -10.095], [1.699, 10.263, -10.137], [1.631, 2.805, -10.767], [4.806, 4.717, -10.124], [6.48, 7.581, -10.09], [1.576, 4.77, -10.028], [4.836, 10.222, -10.003], [3.25, 1.885, -8.22], [4.84, 4.672, -8.142], [6.49, 1.874, -8.138], [1.649, 10.314, -8.127], [3.245, 7.45, -8.164], [4.861, 10.298, -8.05], [1.607, 4.661, -8.097], [6.476, 7.483, -8.079], [1.642, 2.785, -7.51], [1.645, 8.417, -7.561], [4.835, 8.391, -7.512], [6.45, 5.622, -7.503], [0.03, 11.211, -7.5], [4.86, 2.809, -7.525], [3.241, 0.035, -7.495], [3.235, 5.624, -7.497], [0.008, 0.006, -5.518], [3.242, 11.236, -5.519], [1.626, 2.801, -5.536], [6.472, 5.606, -5.52], [4.86, 2.805, -5.546], [3.235, 5.606, -5.519], [1.626, 8.419, -5.548], [4.853, 8.414, -5.519], [4.862, 10.284, -4.918], [1.626, 10.278, -4.914], [6.479, 1.872, -4.911], [4.855, 4.675, -4.908], [3.245, 1.878, -4.901], [1.614, 4.674, -4.912], [6.485, 7.489, -4.924], [3.233, 7.484, -4.912], [4.858, 10.284, -2.929], [1.619, 10.284, -2.929], [6.478, 1.87, -2.929], [4.858, 4.675, -2.929], [3.239, 1.87, -2.929], [1.619, 4.675, -2.929], [6.478, 7.48, -2.929], [3.239, 7.48, -2.929], [0.0, 0.0, -2.296], [3.239, 11.219, -2.296], [1.619, 2.805, -2.296], [6.478, 5.61, -2.296], [4.858, 2.805, -2.296], [3.239, 5.61, -2.296], [1.619, 8.415, -2.296], [4.858, 8.415, -2.296], [0.0, 0.0, -0.316], [3.239, 11.219, -0.316], [1.619, 2.805, -0.316], [6.478, 5.61, -0.316], [4.858, 2.805, -0.316], [3.239, 5.61, -0.316], [1.619, 8.415, -0.316], [4.858, 8.415, -0.316], [4.858, 10.284, 0.316], [1.619, 10.284, 0.316], [6.478, 1.87, 0.316], [4.858, 4.675, 0.316], [3.239, 1.87, 0.316], [1.619, 4.675, 0.316], [6.478, 7.48, 0.316], [3.239, 7.48, 0.316], [4.858, 10.284, 2.296], [1.619, 10.284, 2.296], [6.478, 1.87, 2.296], [4.858, 4.675, 2.296], [3.239, 1.87, 2.296], [1.619, 4.675, 2.296], [6.478, 7.48, 2.296], [3.239, 7.48, 2.296], [0.0, 0.0, 2.929], [3.239, 11.219, 2.929], [1.619, 2.805, 2.929], [6.478, 5.61, 2.929], [4.858, 2.805, 2.929], [3.239, 5.61, 2.929], [1.619, 8.415, 2.929], [4.858, 8.415, 2.929], [0.008, 0.002, 4.906], [3.238, 11.233, 4.908], [1.623, 2.812, 4.917], [6.481, 5.596, 4.91], [4.856, 2.819, 4.913], [3.239, 5.594, 4.91], [1.613, 8.421, 4.905], [4.846, 8.407, 4.909], [4.858, 10.288, 5.497], [1.628, 10.288, 5.529], [6.474, 1.877, 5.51], [4.86, 4.684, 5.559], [3.244, 1.881, 5.539], [1.622, 4.679, 5.56], [6.476, 7.467, 5.505], [3.221, 7.462, 5.514], [1.646, 10.29, 7.515], [4.868, 4.703, 7.549], [6.462, 1.872, 7.488], [3.189, 7.44, 7.488], [3.254, 1.888, 7.528], [1.625, 4.682, 7.552], [4.864, 10.286, 7.472], [6.466, 7.46, 7.477], [4.826, 8.394, 8.018], [6.49, 5.629, 8.196], [1.589, 8.405, 8.106], [0.003, -0.0, 8.09], [3.271, 0.009, 8.123], [1.602, 2.794, 8.11], [3.246, 5.606, 8.206], [4.878, 2.831, 8.155], [4.748, 8.369, 9.953], [1.534, 8.416, 10.082], [0.06, 5.669, 10.19], [0.012, -0.005, 10.064], [1.561, 2.762, 10.085], [3.322, 0.037, 10.126], [4.902, 2.863, 10.14], [3.246, 5.599, 10.226], [6.36, 7.594, 10.8], [4.901, 10.221, 10.718], [1.633, 4.609, 10.779], [3.158, 7.51, 10.727], [1.649, 10.308, 10.677], [3.247, 1.899, 10.708], [6.44, 1.823, 10.784], [4.891, 4.703, 10.917], [6.038, 5.6, 13.052], [5.567, 9.167, 12.849], [3.149, 3.194, 12.817], [3.285, 8.189, 13.12], [1.026, 3.866, 13.387], [1.844, 10.12, 13.073], [0.067, 1.631, 13.327], [2.38, 1.146, 14.084], [4.62, 1.018, 14.998], [4.638, 5.628, 15.024], [6.673, 8.779, 15.865], [4.1, 3.313, 15.19], [1.209, 3.999, 15.999], [1.323, 0.799, 16.305], [5.29, 7.181, 16.832], [5.446, 11.964, 17.265], [5.596, 4.526, 17.058], [2.196, 9.088, 17.108], [2.961, 6.94, 17.515], [2.812, 12.113, 18.079], [3.002, 3.825, 17.477], [-0.202, 6.204, 18.754], [-0.636, 10.044, 18.695], [-0.451, 2.668, 18.661], [2.322, 6.48, 19.761], [1.808, 10.234, 19.487], [2.125, 2.669, 19.651], [4.743, 6.371, 20.541], [4.506, 10.228, 20.597], [4.621, 2.696, 20.555], [1.374, 8.336, 20.984], [1.325, 12.074, 21.152], [1.458, 4.579, 20.978], [5.321, 8.331, 22.054], [5.329, 12.024, 22.077], [5.295, 4.561, 22.136], [2.838, 8.277, 22.828], [2.674, 12.079, 23.137], [2.801, 4.58, 22.916], [-0.582, 6.455, 23.626], [-0.411, 10.168, 23.586], [-0.46, 2.65, 23.53]]}}], "notes_on_the_results": {"notes": ["at electron barriers under 0.37 eV the Fermi level is inside r²SCAN's own conduction band, whose electrons may hold the barrier up"]}, "run_times": ["structure search with the learned potential PET-MAD (200 atoms): 1,318 s on 16 vCPUs (AMD EPYC).", "r²SCAN relaxation in our DFT code (200 atoms): 360 s on 16 vCPUs (Intel Xeon).", "r²SCAN single point in our DFT code (200 atoms): 890 s on 16 vCPUs (AMD EPYC)."]}